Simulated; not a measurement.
{"formula": "ZrPt", "space_group": "Cmcm", "property": "relaxed structure and ground state", "method": {"name": "MS2", "program": "VASP 6.6.1", "in_general": "The crystal is relaxed with density functional theory in VASP, a plane-wave PAW code, using MS2, a meta-GGA functional, with spin. DFT starts from a learned potential's guess (PET-MAD or PET-OMat) where that lies near the starting structure, and from the starting structure too where the guess goes far. A few collinear magnetic orders are tried wherever a moment survives, and the relaxation keeps the starting symmetry unless such an order lowers it. All this is at 0 K, for perfectly ordered crystals, without zero-point energy, spin–orbit coupling, a Hubbard U or long-range dispersion forces. VASP gives the energies, forces and stresses, and our own optimiser moves the atoms and the cell, with the stress corrected for the finite cutoff. In our tests, runs on one structure settled in states up to 0.17 eV per atom apart, and volumes were up to 8% too small."}, "values": {"volume_Å3_per_atom": 18.82, "density_g_per_cm3": 12.63, "formation_energy_eV_per_atom": -1.117, "band_gap_eV": 0.0, "magnetic_order": "none"}, "structure": {"cell": {"a": 3.41, "b": 10.326, "c": 4.277}, "sites": [["Zr", "4c", 0, 0.1415, 0.25], ["Pt", "4c", 0, 0.4094, 0.25]], "relaxed_in": "MS2", "starting_structure": "a calculated one from the Materials Project", "before_relaxation": {"space_group": "Cmcm", "cell": {"a": 3.433, "b": 10.407, "c": 4.282}, "sites": [["Zr", "4c", 0, 0.1413, 0.25], ["Pt", "4c", 0, 0.4077, 0.25]]}}, "notes_on_the_results": {"notes": ["Relaxed ZrPt: space group Cmcm, 4 atoms in the primitive cell, 18.82 Å³ per atom, 12.63 g/cm³", "Neighbours: Zr has 7 Pt (1 at 2.77, 4 at 2.79 and 2 at 2.94 Å) and 8 Zr (2 at 3.41, 4 at 3.54 and 2 at 3.62 Å). Pt has 7 Zr (1 at 2.77, 4 at 2.79 and 2 at 2.94 Å) and 2 Pt at 2.84 Å.", "Formation energy: −1.117 eV per atom, from hcp Zr (space group P6_3/mmc) and fcc Pt (space group Fm-3m).", "Magnetism: no moments. No lower state came from starting with parallel spins.", "Band gap (MS2): none, so it is a metal. The density of states at the Fermi level, averaged over about 0.1 eV, is 0.40 per eV per atom."]}, "run_times": {"this_calculation": ["VASP, MS2 single point, 3 runs (4 atoms, light settings): from 68 s (72 k-points, spin-polarised) to 3.1 min (324 k-points, spin-polarised) on 4 vCPUs (AMD EPYC), summing to 5.5 min.", "The learned potential PET-OMat, finite-difference Hessian to precondition DFT's relaxation, 2 runs (4 atoms): 10 to 12 s each on 4 vCPUs (AMD EPYC).", "VASP, MS2 relaxation (4 atoms, 240 k-points, 3 steps): 2.6 min on 4 vCPUs (AMD EPYC).", "VASP, MS2 relaxation (4 atoms, 1,536 k-points, 3 steps): 4.6 min on 16 vCPUs (AMD EPYC).", "VASP, MS2 single point with band energies (4 atoms, 576 k-points, bands at 256 k-points): 2.3 min on 16 vCPUs (AMD EPYC).", "Together these used 2.4 vCPU-hours."]}}